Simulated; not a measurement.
{"formula": "OsSe2", "space_group": "C2/m", "property": "orbital make-up of the electronic states", "method": {"name": "r²SCAN+rVV10, with Löwdin's projections of the states", "program": "our DFT code", "known_error": "In our tests on 61 crystals, our DFT code and VASP agreed within 0.05 eV on a centre and 1 point on a share nine times in ten, but another choice of orbitals often changes a share by 10 to 60% of itself, and typically moves a centre by 0.1 eV, or by 0.3 for an early metal's d and 0.7 for a metal's p."}, "notes": ["Our DFT code projects the states on free atoms' orbitals, made orthogonal by Löwdin's method, and our own script averages over energy, so counts and shares are approximate.", "A shell's centre is the mean energy of the middle 80% of its filled states, over all its element's atoms, and its marks are the means around their 10% and 90% points. Its count includes its share of the bonds, so a formally empty shell has one too.", "Energies are from the valence-band top, and states are counted down to −12 eV, or −17 for Se 4p. A shell may have gaps between its marks, so its centre is a mean and needn't be a level. Weight in a distant band can pull a mark far out, and the centre too.", "The shares of the highest filled and the lowest empty state are means over any states that are degenerate with them. Those within 0.3 eV can differ, since a flatter band nearby can outweigh that state.", "The rest of the states lies in shells that aren't named, such as most elements' outer s, or in no orbital, as between the atoms. Most metals' empty p shells aren't projected on, so their neighbours' counts and shares take in part of that weight.", "These states are calculated without spin–orbit coupling, which would split Os 5d and Se 4p.", "The remaining notes are on the crystal's structure and ground state.", "With spin–orbit coupling a gap in r²SCAN+rVV10 is usually too narrow, so it needn't be nearer the real one than the gap without."], "caution": "The crystal's structure or ground state is in some doubt; see the notes after the results.", "values": {"filled_shells": {"Os 5d": {"electrons_per_atom": 6.7, "centre_eV": -3.09, "lower_mark_eV": -5.8, "upper_mark_eV": -0.6}, "Se 4p": {"electrons_per_atom": 4.2, "centre_eV": -3.92, "lower_mark_eV": -6.4, "upper_mark_eV": -1.2}}, "shares_within_0.3_eV_of_the_valence_band_top_percent": {"Os 5d": 53, "Se 4p": 44, "the rest": 3}, "shares_within_0.3_eV_of_the_conduction_band_bottom_percent": {"Os 5d": 50, "Se 4p": 46, "the rest": 4}, "shares_of_the_highest_filled_state_percent": {"Os 5d": 70, "Se 4p": 27, "the rest": 3}, "shares_of_the_lowest_empty_state_percent": {"Se 4p": 64, "Os 5d": 34, "the rest": 3}}, "structure": {"cell": {"a": 12.427, "b": 3.634, "c": 5.712, "beta": 102.47}, "sites": [["Os", "4i", 0.2479, 0, 0.3019], ["Se", "4i", 0.1489, 0, 0.8581], ["Se", "4i", 0.3867, 0, 0.662]], "relaxed_in": "r²SCAN+rVV10", "starting_structure": "a calculated one from the Alexandria database"}, "ground_state": {"method": "r²SCAN+rVV10", "program": "our DFT code", "energy_above_hull_meV_per_atom": 66, "magnetic_order": "none"}, "notes_on_the_results": {"notes": ["The remaining notes are on the crystal's structure and ground state.", "The crystal lies 66 meV per atom above another structure of this formula, a measured one (COD 9012407) in space group Pa-3.", "At its size, the gap in r²SCAN+rVV10 is typically 20 to 40% too narrow, by our tests, and can be under half the real one."]}, "run_times": {"this_property": ["Our DFT code, r²SCAN+rVV10 single point with density of states (6 atoms, 486 k-points, 2,560-point k-mesh for the density of states): 49 s on 16 vCPUs (Intel Xeon)."]}}